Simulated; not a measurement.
{"material": "amorphous SiO₂/largely crystalline HfO₂ with an oxide layer of 50% Al and 50% Na", "family": "dipole layers between amorphous silica and largely crystalline hafnia", "design": {"dopant": "Na", "codopant": "Al", "share": 50}, "added_cations_1e14_per_cm2": {"Al": 3.63, "Na": 3.63}, "method": "Learned potentials made this structure. NEP89 quenched the two films, and PET-MAD relaxed them, and then, with every mass set to 25 u, melted the middle of the stack at 5000 K, held it at 3200 K for 4.5 ps, cooled it to 1400 K in 9 ps and then to 100 K, and relaxed it. r²SCAN at 500 eV (PAW, Γ point, dipole correction) then relaxed it for up to 12 steps, towards 0.12 eV/Å. Atoms tagged 0 stayed where the potentials put them, and those tagged 2 moved as one body. The undoped stacks' and crystalline oxides' values were calculated beforehand in the DFT code, with the same PAW files. A threshold shift is the vacuum step of a blank, which is the same stack with a layer of HfO₂, less this stack's.", "check_against_measurements": "This method missed its check: for six elements, differences between mean shifts were 0.32 V off, where 0.25 was allowed and predicting no change gives 0.44. That supports a large change's direction, and not its size. The other quantities are unchecked. Measured with Al alone, in other stacks: +40 mV for each 10¹⁴/cm² (Suarez-Segovia et al., IEEE Electron Device Letters), and +0.12 V for 0.56 nm of its oxide (Zheng et al., IEEE Transactions on Electron Devices, 2022). No measured shift was compared for Na.", "limits": "There is no silicon channel, gate metal or fixed charge, and the layer was put at the interface by hand. The potentials have no explicit long-range electrostatics. PET-MAD's energies favour large dipoles more than r²SCAN's do, so it probably exaggerates differences between layers. The slab's free faces can set its gap. The melt's height is fixed by an assumed volume for each oxide, which the added thickness mostly repeats.", "note": "This is one small glass. Its step scatters from glass to glass by 0.6 to 1.2 V, depending on the layer, so only the mean of many is a prediction. A state's shares are as the DFT code divides it among the atoms, and another division would give other shares.", "zero_of_the_shifts": "The blank only adds HfO₂ to HfO₂, which should shift nothing, yet its vacuum step lies 0.26 ± 0.05 V from that of the stack with no layer, for an unknown cause. So the zero of these shifts is unsure by about that much, and those from the blank were mostly more negative than the measured ones.", "threshold_shift_of_all_cells_V": {"mean": -0.811, "standard_error": 0.077, "cells": 125, "mean_from_the_stack_with_no_layer": -0.545}, "r2SCAN": {"vacuum_step_hafnia_less_silica_eV": -1.077, "slab_gap_eV": 3.336, "highest_filled_state_shares": {"Si": 0.05, "O": 0.94, "Hf": 0.0, "Na": 0.01, "Al": 0.0}, "lowest_empty_state_shares": {"Si": 0.0, "O": 0.39, "Hf": 0.61, "Na": 0.0, "Al": 0.0}, "threshold_shift_V": -0.327, "largest_force_left_eV_per_angstrom": 0.09, "dopants": {"Al": {"effective_coordination_number": 4.05, "oxygen_bond_angstrom": 1.777, "share_of_its_oxygens_on_Si": 0.38, "share_of_its_oxygens_on_Hf": 0.69}, "Na": {"effective_coordination_number": 4.53, "oxygen_bond_angstrom": 2.421, "share_of_its_oxygens_on_Si": 0.52, "share_of_its_oxygens_on_Hf": 0.43}}, "Si_O_Si_bridges": 46, "oxygens_on_one_Si": 5, "O_O_bonds": 0}, "structure_from_the_learned_potentials": {"cell_angstrom": [10.5, 10.5, 28.0], "elements": "Si O Si O O Si Si O Si O O O O Si O Si O O O O Si O Si O O Si Si Si O O O O Si O O Si O O O Si O O O Si O Si O O O O O O O Si Si O O O O O O O Si Si Si O Si O O Si O O O Hf O O O Hf Hf O Hf O O O O O O O O O O Hf O O O Hf O O O Hf O O O O O Hf O O O Hf O Hf O Hf Hf O Hf O O O O O Hf Hf O Hf Hf O O O Hf O Hf Hf O O Hf O O O Hf O Hf Hf O Na Na Na O O O Al Na Al O O Al Al O O", "tags": "0000110001101111111110100001111010101101010011010100110011100000000011001221112122121221222111111121221122212212212212111222111122122112212221111111111111111111", "positions_angstrom": [[4.75, 7.036, 8.672], [2.42, 5.132, 5.926], [0.911, 1.338, 6.191], [9.968, 1.146, 5.422], [8.374, 1.16, 12.226], [7.366, 5.663, 9.389], [4.015, 5.354, 6.304], [6.361, 6.863, 8.882], [9.177, 10.267, 5.855], [10.352, 8.291, 9.946], [5.658, 1.138, 12.003], [8.077, 5.046, 8.025], [2.097, 3.835, 12.58], [4.392, 0.838, 11.025], [6.53, 4.847, 10.556], [0.282, 8.38, 11.538], [3.082, 4.435, 10.256], [9.998, 7.163, 12.244], [4.478, 0.878, 9.414], [2.214, 8.803, 9.257], [1.692, 4.665, 9.459], [4.184, 5.686, 7.913], [3.072, 8.582, 10.604], [8.884, 2.545, 8.137], [4.571, 6.675, 5.516], [6.017, 2.934, 6.279], [1.333, 4.062, 6.52], [6.946, 1.62, 12.846], [1.91, 8.153, 11.72], [7.931, 5.422, 12.604], [3.771, 9.845, 11.328], [9.097, 10.41, 7.495], [0.61, 3.5, 11.99], [2.568, 8.235, 5.535], [3.311, 1.974, 11.398], [8.727, 3.839, 7.164], [10.328, 9.834, 12.066], [7.058, 0.979, 9.672], [7.56, 3.459, 6.074], [8.496, 6.742, 11.809], [10.188, 4.301, 6.527], [6.754, 7.476, 15.055], [1.618, 2.688, 5.685], [0.97, 7.788, 8.888], [1.353, 6.237, 9.141], [9.79, 0.789, 11.54], [4.386, 8.223, 7.612], [0.406, 1.879, 11.95], [6.209, 0.022, 7.531], [9.774, 0.692, 9.919], [0.701, 8.116, 7.353], [10.209, 9.089, 5.335], [0.518, 4.093, 10.46], [3.388, 3.579, 11.615], [6.171, 10.5, 5.901], [0.667, 1.459, 7.791], [8.55, 6.387, 10.22], [4.806, 3.98, 12.2], [4.154, 7.436, 10.155], [5.818, 1.536, 5.44], [7.659, 10.104, 5.325], [1.819, 3.884, 8.041], [4.148, 8.184, 5.989], [5.887, 1.155, 8.641], [1.2, 8.951, 6.049], [4.926, 4.071, 5.887], [9.696, 1.158, 8.381], [5.078, 9.391, 5.4], [10.1, 4.002, 13.097], [6.274, 4.743, 12.228], [1.77, 10.483, 6.061], [5.759, 2.565, 7.85], [4.444, 0.973, 18.242], [4.367, 2.405, 22.25], [0.366, 9.408, 20.662], [3.53, 7.395, 15.316], [6.986, 2.472, 16.988], [2.829, 0.445, 17.17], [7.032, 7.655, 21.148], [8.593, 5.366, 15.243], [4.369, 5.904, 22.249], [3.223, 0.656, 22.672], [1.481, 9.44, 16.464], [5.666, 7.653, 22.62], [1.445, 7.476, 18.884], [0.368, 5.907, 20.662], [5.617, 9.407, 20.664], [6.784, 0.998, 14.353], [0.414, 4.155, 22.617], [8.142, 2.405, 20.859], [8.145, 5.905, 20.857], [2.897, 4.284, 17.196], [6.405, 7.709, 18.848], [9.75, 3.988, 18.051], [1.608, 4.173, 19.013], [5.645, 5.798, 18.566], [5.289, 9.194, 13.714], [1.627, 0.724, 18.959], [8.473, 4.155, 22.67], [8.55, 7.329, 15.963], [5.614, 2.406, 20.663], [3.225, 7.656, 22.671], [6.359, 10.137, 16.532], [9.891, 0.482, 15.002], [0.363, 2.404, 20.659], [9.618, 2.404, 22.247], [3.222, 4.156, 22.675], [3.968, 6.266, 17.604], [5.664, 4.154, 22.62], [9.621, 9.404, 22.25], [9.511, 1.297, 17.71], [9.618, 5.904, 22.247], [0.416, 0.656, 22.619], [8.27, 0.913, 16.146], [1.782, 4.155, 21.146], [2.895, 9.406, 20.86], [2.501, 7.663, 17.076], [5.617, 5.904, 20.662], [3.832, 0.41, 15.446], [9.042, 6.447, 17.706], [1.909, 2.433, 16.929], [8.475, 0.657, 22.674], [4.369, 9.405, 22.249], [7.032, 0.655, 21.149], [1.478, 5.773, 16.886], [0.258, 5.805, 18.526], [5.665, 9.609, 18.373], [7.061, 3.322, 13.01], [2.892, 2.406, 20.861], [2.896, 5.904, 20.86], [5.81, 2.391, 18.578], [5.665, 0.657, 22.621], [1.781, 0.654, 21.145], [4.975, 6.073, 15.292], [6.411, 5.464, 16.734], [8.143, 9.406, 20.866], [1.783, 7.655, 21.146], [6.867, 0.614, 19.079], [8.474, 7.652, 22.674], [0.416, 7.656, 22.618], [7.031, 4.155, 21.146], [6.968, 4.214, 19.005], [8.128, 4.188, 16.888], [0.465, 2.334, 18.51], [8.733, 2.925, 15.311], [9.708, 9.665, 18.794], [7.752, 9.374, 9.379], [3.023, 9.107, 13.85], [10.148, 7.884, 14.995], [7.455, 7.94, 12.088], [5.624, 6.054, 13.223], [10.371, 9.467, 15.685], [0.544, 2.394, 14.761], [8.604, 4.159, 13.932], [4.444, 3.906, 18.418], [3.923, 4.438, 15.515], [5.456, 10.388, 14.987], [6.296, 7.843, 13.385], [8.878, 9.316, 16.703], [3.765, 9.091, 17.808]]}, "structure_after_r2SCAN": {"cell_angstrom": [10.5, 10.5, 28.0], "elements": "Si O Si O O Si Si O Si O O O O Si O Si O O O O Si O Si O O Si Si Si O O O O Si O O Si O O O Si O O O Si O Si O O O O O O O Si Si O O O O O O O Si Si Si O Si O O Si O O O Hf O O O Hf Hf O Hf O O O O O O O O O O Hf O O O Hf O O O Hf O O O O O Hf O O O Hf O Hf O Hf Hf O Hf O O O O O Hf Hf O Hf Hf O O O Hf O Hf Hf O O Hf O O O Hf O Hf Hf O Na Na Na O O O Al Na Al O O Al Al O O", "tags": "0000110001101111111110100001111010101101010011010100110011100000000011001221112122121221222111111121221122212212212212111222111122122112212221111111111111111111", "positions_angstrom": [[4.75, 7.036, 8.672], [2.42, 5.132, 5.926], [0.911, 1.338, 6.191], [9.968, 1.146, 5.422], [8.368, 1.103, 12.153], [7.361, 5.654, 9.36], [4.015, 5.354, 6.304], [6.361, 6.863, 8.882], [9.177, 10.267, 5.855], [10.339, 8.291, 9.925], [5.616, 1.121, 11.913], [8.077, 5.046, 8.025], [2.098, 3.811, 12.539], [4.337, 0.826, 10.965], [6.52, 4.79, 10.468], [0.275, 8.334, 11.513], [3.086, 4.468, 10.24], [10.015, 7.092, 12.19], [4.468, 0.835, 9.363], [2.211, 8.803, 9.234], [1.695, 4.671, 9.446], [4.184, 5.686, 7.913], [3.055, 8.568, 10.581], [8.884, 2.545, 8.137], [4.571, 6.675, 5.516], [6.017, 2.934, 6.279], [1.333, 4.062, 6.52], [6.93, 1.58, 12.722], [1.9, 8.096, 11.68], [7.913, 5.374, 12.524], [3.697, 9.855, 11.296], [9.097, 10.41, 7.495], [0.621, 3.465, 11.94], [2.568, 8.235, 5.535], [3.267, 1.976, 11.299], [8.727, 3.839, 7.164], [10.339, 9.788, 12.052], [7.065, 1.007, 9.662], [7.56, 3.459, 6.074], [8.509, 6.693, 11.761], [10.188, 4.301, 6.527], [6.675, 7.384, 14.924], [1.618, 2.688, 5.685], [0.97, 7.788, 8.888], [1.346, 6.237, 9.136], [9.807, 0.746, 11.527], [4.386, 8.223, 7.612], [0.42, 1.837, 11.949], [6.209, 0.022, 7.531], [9.785, 0.665, 9.908], [0.701, 8.116, 7.353], [10.209, 9.089, 5.335], [0.526, 4.047, 10.411], [3.381, 3.567, 11.568], [6.171, 10.5, 5.901], [0.667, 1.459, 7.791], [8.563, 6.354, 10.175], [4.815, 3.909, 12.127], [4.153, 7.434, 10.15], [5.818, 1.536, 5.44], [7.659, 10.104, 5.325], [1.819, 3.884, 8.041], [4.148, 8.184, 5.989], [5.887, 1.155, 8.641], [1.2, 8.951, 6.049], [4.926, 4.071, 5.887], [9.696, 1.158, 8.381], [5.078, 9.391, 5.4], [10.095, 3.994, 13.002], [6.27, 4.694, 12.126], [1.77, 10.483, 6.061], [5.759, 2.565, 7.85], [4.383, 0.814, 18.02], [4.35, 2.254, 21.979], [0.35, 9.258, 20.391], [3.436, 7.284, 15.017], [6.914, 2.331, 16.74], [2.782, 0.302, 16.927], [7.016, 7.504, 20.876], [8.565, 5.267, 15.127], [4.353, 5.753, 21.978], [3.207, 0.505, 22.401], [1.427, 9.315, 16.19], [5.649, 7.503, 22.349], [1.455, 7.332, 18.623], [0.352, 5.756, 20.391], [5.601, 9.257, 20.392], [6.742, 0.935, 14.209], [0.397, 4.004, 22.346], [8.126, 2.254, 20.588], [8.129, 5.755, 20.586], [2.854, 4.142, 16.895], [6.348, 7.555, 18.558], [9.733, 3.876, 17.834], [1.607, 4.032, 18.742], [5.585, 5.638, 18.3], [5.263, 9.132, 13.51], [1.585, 0.582, 18.689], [8.457, 4.005, 22.399], [8.463, 7.22, 15.847], [5.598, 2.256, 20.392], [3.208, 7.505, 22.4], [6.304, 10.006, 16.301], [9.799, 0.338, 14.772], [0.347, 2.253, 20.388], [9.602, 2.253, 21.975], [3.206, 4.005, 22.404], [3.957, 6.144, 17.256], [5.648, 4.003, 22.348], [9.605, 9.254, 21.979], [9.466, 1.21, 17.485], [9.601, 5.753, 21.976], [0.4, 0.505, 22.348], [8.2, 0.769, 15.955], [1.765, 4.005, 20.875], [2.878, 9.255, 20.589], [2.441, 7.535, 16.779], [5.601, 5.754, 20.391], [3.787, 0.338, 15.209], [9.022, 6.37, 17.577], [1.863, 2.295, 16.652], [8.459, 0.506, 22.403], [4.352, 9.255, 21.978], [7.015, 0.505, 20.877], [1.446, 5.632, 16.613], [0.251, 5.673, 18.277], [5.612, 9.457, 18.127], [7.06, 3.267, 12.884], [2.876, 2.255, 20.59], [2.879, 5.754, 20.589], [5.744, 2.234, 18.321], [5.648, 0.506, 22.35], [1.765, 0.504, 20.874], [4.896, 5.979, 15.108], [6.378, 5.31, 16.503], [8.127, 9.255, 20.595], [1.767, 7.504, 20.874], [6.833, 0.471, 18.806], [8.458, 7.502, 22.402], [0.399, 7.506, 22.347], [7.014, 4.004, 20.874], [6.93, 4.056, 18.744], [8.084, 4.035, 16.71], [0.446, 2.215, 18.252], [8.718, 2.811, 15.13], [9.696, 9.574, 18.556], [7.769, 9.378, 9.429], [2.997, 9.095, 13.689], [10.045, 7.736, 14.842], [7.492, 7.914, 12.021], [5.597, 6.017, 13.044], [10.291, 9.335, 15.464], [0.472, 2.238, 14.592], [8.589, 4.087, 13.81], [4.4, 3.774, 18.127], [3.896, 4.308, 15.236], [5.411, 10.318, 14.775], [6.268, 7.779, 13.253], [8.826, 9.221, 16.529], [3.723, 8.943, 17.515]]}, "run_times": ["melt and quench of 2 cells with the learned potential PET-MAD, 64 runs (160 atoms): 2,497 to 6,176 s each on 4 vCPUs (AMD EPYC, Intel Xeon).", "r²SCAN relaxation, 125 runs (160 atoms): 102 to 936 s each on 16 vCPUs (AMD EPYC, Intel Xeon).", "HSE06 single point, 4 runs (160 atoms): 386 to 855 s each on 16 vCPUs (AMD EPYC, Intel Xeon)."]}